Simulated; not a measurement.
{"formula": "BaLaAuTe3", "space_group": "Pnma", "property": "Mössbauer parameters", "of": {"nucleus": "197Au"}, "method": {"name": "r²SCAN+rVV10", "program": "dft", "known_error": "Those of linear gold(I) were 11 to 38% too small, and those of square-planar gold(III) up to 1.9 mm/s off, most of all where the measured one is near zero."}, "notes": ["Spin–orbit coupling is left out, which can move the gradients at and beside Au and Te. In our tests it moved some heavy elements' by next to nothing, and Bi's in Bi₂Se₃ by over half.", "The remaining notes are on the crystal's structure and ground state.", "Without spin–orbit coupling, a narrow gap in r²SCAN+rVV10 of a compound of Sb, Te, Hg or Tl can be too wide as well as too narrow.", "With spin–orbit coupling a gap in r²SCAN+rVV10 is usually too narrow, so it needn't be nearer the real one than the gap without."], "caution": "The crystal's structure or ground state is in some doubt; see the notes after the results.", "values": {"sites": {"Au": {"isomer_shift_mm_per_s": null, "quadrupole_splitting_mm_per_s": 4.6, "Vzz_1e21_V_per_m2": 43.2, "asymmetry": 0.12, "Vzz_axis": "at 86° to its shortest bond (to Te)"}}}, "structure": {"cell": {"a": 13.246, "b": 4.656, "c": 12.771}, "sites": [["Ba", "4c", 0.196, 0.25, 0.0214], ["La", "4c", 0.0177, 0.25, 0.3234], ["Au", "4c", 0.2995, 0.25, 0.7591], ["Te", "4c", 0.1105, 0.25, 0.5596], ["Te", "4c", 0.291, 0.25, 0.3087], ["Te", "4c", 0.4703, 0.25, 0.6412]], "relaxed_in": "r²SCAN+rVV10", "starting_structure": "a calculated one from the Open Quantum Materials Database"}, "ground_state": {"method": "r²SCAN+rVV10", "program": "dft", "energy_above_hull_meV_per_atom": 6, "magnetic_order": "none"}, "notes_on_the_results": {"notes": ["The parameters are for atoms at rest. Velocities are for the γ ray of 77.3 keV. The splitting has the sign of eQVzz, for the ground level's tabulated quadrupole moment Q of +547 mb (Stone, IAEA, INDC(NDS)-0833, 2021).", "At Au the isomer shift comes out as +1.52 mm/s.", "By Löwdin's projections in the DFT code, Au's d orbitals hold 9.72 electrons, and dxy + dx²−y² − (dxz + dyz)/2 − dz² is −0.03, with z along the axis of Vzz. These counts move charge from anions to cations, so they compare only between sites with like neighbours, and to about 0.03 electron. A positive imbalance makes Vzz more positive, but uneven p orbitals, which aren't counted, often outweigh it.", "The isomer shift is against a source in Pt, from the density at the nucleus by a straight line that is fitted to the measured shifts of 12 sites. It misses those by nearly a fifth of their range, so the shift isn't given as a value.", "The remaining notes are on the crystal's structure and ground state.", "The crystal lies 6 meV per atom above another structure of this formula, one from OQMD in space group Pnma too but with its atoms arranged differently.", "The ground state's band edges weren't searched for again with spin–orbit coupling, so its gap with that may be too wide."]}, "run_times": {"this_property": ["r²SCAN+rVV10 single point with electric field gradients (24 atoms, 48 k-points): 57 s on 4 vCPUs (Intel Xeon).", "r²SCAN+rVV10 single point (24 atoms, 48 k-points): 24 s on 16 vCPUs (AMD EPYC).", "Together these used 10 vCPU-minutes."]}}